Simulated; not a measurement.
{"pair": "Ga–Ta", "atomic_numbers": [31, 73], "series": ["Short-range repulsion between Ga and another atom", "Short-range repulsion between Ta and another atom"], "about": "The energy of two neutral atoms as they're pushed together, over that of the separate atoms in the same method. It sets how an ion scatters and slows in plasma etching, sputtering and implantation. Each value is that of the lowest electronic state found with the nuclei at rest. A real collision can be too fast to stay in that state, and can eject electrons, and in a solid the neighbours change the last few eV.", "method": "All-electron calculations in PySCF, spin-unrestricted, with scalar relativity (spin-free X2C), Gaussian nuclei, density fitting and no spin–orbit coupling. The basis is Dyall's uncontracted all-electron triple-zeta one, to which we added even-tempered diffuse functions, and d and f functions in its gaps. It has no counterpoise correction. Of the functionals, r²SCAN is the main one, and only ωB97M-V has a term for dispersion.", "search": "At each distance r²SCAN searched the spins and the numbers of filled σ, π, δ and φ orbitals, in the like double-zeta basis, with real orbitals and the symmetry C2v. It moved one electron at a time, tried the neighbouring distances' configurations and orbitals, and tried opposite spins on the two atoms. The other methods ranked up to twelve of its configurations within 2 eV of its lowest, in that basis. Its own lowest few and each of theirs were then run in the triple-zeta basis, where each method gives its lowest. They all start from r²SCAN's orbitals, so they can miss a state that it puts higher or lacks, as where Hartree–Fock would part the two spins further, or slide into another of the same symmetry. No solution's stability was tested, so one may be a saddle point, and too high. For each free atom, up to eight within 2 eV were run in every method. A d-block atom was also run from every high-spin filling of its s and d orbitals, and of their hybrids. Under about 100 eV, Hartree–Fock then made a like search of its own for the pair, and gives the lower of its two results. MP2 and CCSD(T) weren't run on that search's states.", "correlated_methods": "CCSD(T) is unrestricted MP2 in the triple-zeta basis, plus the difference between CCSD(T) and MP2 in the double-zeta one, without its highest empty orbitals. For the pair it's the lowest over the configurations that are lowest in r²SCAN, ωB97M-V or MP2. A run with an amplitude over 0.6 has broken down, and isn't counted, for the pair or for an atom. CCSD(T) also needs the same Hartree–Fock determinant in both bases. So under 100 eV it isn't given where a jump in the difference between their MP2 correlation energies suggests otherwise, as at about 0.2% of points. MP2 and CCSD(T) correlate the outer 38 of the 104 electrons, and are given only at distances where a gap still lies between those and the rest. In MP2 tests of four heavy pairs that freeze shallow shells, that raised the repulsion by up to 4% at 20 to 110 eV, and by up to 16% at a few eV.", "formulas": "ZBL, Kr–C and Molière aren't calculations of this pair. They're the general screened Coulomb formulas that simulators of sputtering and implantation use, with the last two on Firsov's screening length, as in SDTrimSP's manual (Mutzke et al., report IPP 2019-02).", "numerical_checks": "A sample of 89 pairs was searched again, about twice as widely. Atoms with open d shells are the hardest to search, and there is one such atom in 39 of those pairs, and two in 14. Of the sample's 1845 distances, the second search was over 0.05 eV lower at 5 (at worst by 0.08 eV, for Mg–La at 2.2 Å, or 4% of its energy of 2.11 eV), and the first at 4 (at worst by 0.12 eV, for Br–Zr at 2 Å, or 7.1% of its energy of -1.67 eV). At 24 test geometries of 12 pairs, a much finer grid, exact integrals on the same density, and dropping fewer nearly dependent functions each moved r²SCAN's repulsion by at most 0.004 eV, and at most 0.7%.", "lab_check": "This sort of pair hasn't been checked against measurements, which we have only for pairs of noble gases. Pairs of noble gases missed our check against 26 curves of 14 pairs, which were fitted to the scattering of fast beams between 1954 and 1974, and mostly come from one review (Leonas, Sov. Phys. Usp. 15, 266 (1973)). At the middles of those curves, from 0.4 to 78 eV, r²SCAN's closest approach is off by a mean 5.4% (the mark was 5%, the signed mean is +3.7% and the worst 13%), CCSD(T)'s by 5.4% and the ZBL formula's by 9.7%. In its changes between pairs, of a mean 0.61 Å, r²SCAN is off by 21% (the mark was a third), with the right sign in 219 of the 222 over 0.1 Å.", "doubts": ["All the methods lack spin–orbit coupling, which is strong in Ta. In rough tests of six pairs with W, Pt, Pb or Bi (smeared r²SCAN without spin, in the double-zeta basis), it raised the repulsion by 8 to 48% at 2 to 5 eV, and moved it by up to 5% near 35 eV, and by at most 0.6% over 200 eV. So the last few eV are probably too low, and the free atom's spin needn't be the real one's.", "Some of these results are doubtful; see the notes after them."], "free_atoms_in_r²SCAN": {"Ga": {"spin": 1, "highest_filled_level_eV": -3.18}, "Ta": {"spin": 3, "highest_filled_level_eV": -4.72}}, "energies_eV": [{"distance_Å": 0.35, "r²SCAN": 7915.4, "LDA": 7898.7, "PBE0": 7910.8, "ωB97M-V": 7915.2, "Hartree–Fock": 7913.5, "ZBL": 8775.4, "Kr–C": 8035.9, "Molière": 9076.0}, {"distance_Å": 0.4, "r²SCAN": 5338.7, "LDA": 5326.1, "PBE0": 5335.6, "ωB97M-V": 5339.2, "Hartree–Fock": 5337.9, "ZBL": 6057.2, "Kr–C": 5505.2, "Molière": 6502.2}, {"distance_Å": 0.45, "r²SCAN": 3734.7, "LDA": 3724.8, "PBE0": 3732.8, "ωB97M-V": 3735.9, "Hartree–Fock": 3735.0, "ZBL": 4298.9, "Kr–C": 3872.5, "Molière": 4758.4}, {"distance_Å": 0.5, "r²SCAN": 2682.3, "LDA": 2674.1, "PBE0": 2681.1, "ωB97M-V": 2683.8, "Hartree–Fock": 2683.6, "ZBL": 3120.5, "Kr–C": 2784.4, "Molière": 3537.0}, {"distance_Å": 0.6, "r²SCAN": 1429.4, "LDA": 1423.3, "PBE0": 1429.4, "ωB97M-V": 1431.6, "Hartree–Fock": 1433.4, "ZBL": 1732.9, "Kr–C": 1516.8, "Molière": 2020.1}, {"distance_Å": 0.7, "r²SCAN": 778.3, "LDA": 774.1, "PBE0": 778.6, "ωB97M-V": 780.1, "Hartree–Fock": 780.8, "ZBL": 1014.3, "Kr–C": 871.3, "Molière": 1189.8}, {"distance_Å": 0.8, "r²SCAN": 447.4, "LDA": 444.3, "PBE0": 448.0, "ωB97M-V": 449.1, "Hartree–Fock": 450.0, "ZBL": 617.4, "Kr–C": 520.1, "Molière": 716.0}, {"distance_Å": 0.9, "r²SCAN": 269.7, "LDA": 266.9, "PBE0": 270.3, "ωB97M-V": 271.3, "Hartree–Fock": 273.1, "MP2": 268.1, "CCSD(T)": 269.7, "ZBL": 387.6, "Kr–C": 319.3, "Molière": 437.8}, {"distance_Å": 1.0, "r²SCAN": 167.3, "LDA": 164.8, "PBE0": 168.0, "ωB97M-V": 168.8, "Hartree–Fock": 171.4, "MP2": 166.1, "CCSD(T)": 167.8, "ZBL": 249.7, "Kr–C": 200.1, "Molière": 271.1}, {"distance_Å": 1.1, "r²SCAN": 105.4, "LDA": 103.1, "PBE0": 106.1, "ωB97M-V": 106.8, "Hartree–Fock": 109.8, "MP2": 104.5, "CCSD(T)": 106.2, "ZBL": 164.6, "Kr–C": 127.4, "Molière": 169.6}, {"distance_Å": 1.2, "r²SCAN": 67.18, "LDA": 65.08, "PBE0": 67.81, "ωB97M-V": 68.47, "Hartree–Fock": 71.55, "MP2": 66.5, "CCSD(T)": 68.01, "ZBL": 110.6, "Kr–C": 82.04, "Molière": 106.9}, {"distance_Å": 1.3, "r²SCAN": 43.02, "LDA": 41.37, "PBE0": 43.84, "ωB97M-V": 44.41, "Hartree–Fock": 47.32, "MP2": 42.83, "CCSD(T)": 44.04, "ZBL": 75.76, "Kr–C": 53.33, "Molière": 67.92}, {"distance_Å": 1.4, "r²SCAN": 27.5, "LDA": 26.05, "PBE0": 28.27, "ωB97M-V": 28.84, "Hartree–Fock": 31.61, "MP2": 27.58, "CCSD(T)": 28.54, "ZBL": 52.74, "Kr–C": 34.93, "Molière": 43.39}, {"distance_Å": 1.5, "r²SCAN": 17.47, "LDA": 16.17, "PBE0": 18.19, "ωB97M-V": 18.75, "Hartree–Fock": 21.39, "MP2": 17.68, "CCSD(T)": 18.48, "ZBL": 37.28, "Kr–C": 23.01, "Molière": 27.86}, {"distance_Å": 1.6, "r²SCAN": 10.9, "LDA": 9.585, "PBE0": 11.55, "ωB97M-V": 12.03, "Hartree–Fock": 14.61, "MP2": 10.81, "CCSD(T)": 11.57, "ZBL": 26.72, "Kr–C": 15.24, "Molière": 17.97}, {"distance_Å": 1.8, "r²SCAN": 3.702, "LDA": 2.257, "PBE0": 4.18, "ωB97M-V": 4.396, "Hartree–Fock": 6.236, "MP2": 3.963, "CCSD(T)": 4.024, "ZBL": 14.22, "Kr–C": 6.766, "Molière": 7.562}, {"distance_Å": 2.0, "r²SCAN": 0.308, "LDA": -0.807, "PBE0": 0.701, "ωB97M-V": 1.127, "Hartree–Fock": 2.121, "MP2": 0.031, "CCSD(T)": 0.513, "ZBL": 7.871, "Kr–C": 3.044, "Molière": 3.222}, {"distance_Å": 2.2, "r²SCAN": -1.357, "LDA": -2.035, "PBE0": -1.034, "ωB97M-V": -0.632, "Hartree–Fock": 0.211, "MP2": -1.197, "CCSD(T)": -0.879, "ZBL": 4.49, "Kr–C": 1.383, "Molière": 1.387}, {"distance_Å": 2.4, "r²SCAN": -1.963, "LDA": -2.741, "PBE0": -1.813, "ωB97M-V": -1.41, "Hartree–Fock": -0.507, "MP2": -1.491, "CCSD(T)": -1.66, "ZBL": 2.62, "Kr–C": 0.634, "Molière": 0.602}], "closest_approach": {"about": "The turning point of a head-on collision with that energy in the centre-of-mass frame, by interpolating each method's energies.", "values": [{"energy_eV": 1, "distance_Å": {"r²SCAN": 1.946, "LDA": 1.863, "PBE0": 1.976, "ωB97M-V": 2.011, "Hartree–Fock": 2.095, "MP2": 1.928, "CCSD(T)": 1.958, "ZBL": 2.773, "Kr–C": 2.283, "Molière": 2.278}, "formulas'_errors_in_%_of_r²SCAN's_distance": {"ZBL": 42.6, "Kr–C": 17.3, "Molière": 17.1}, "of_the_methods_but_Hartree–Fock": {"spread_in_%_of_r²SCAN's_distance": 7.6, "against_ZBL": "all stop the atoms closer together"}}, {"energy_eV": 3, "distance_Å": {"r²SCAN": 1.831, "LDA": 1.769, "PBE0": 1.853, "ωB97M-V": 1.869, "Hartree–Fock": 1.943, "MP2": 1.837, "CCSD(T)": 1.844, "ZBL": 2.349, "Kr–C": 2.004, "Molière": 2.017}, "formulas'_errors_in_%_of_r²SCAN's_distance": {"ZBL": 28.3, "Kr–C": 9.4, "Molière": 10.1}, "of_the_methods_but_Hartree–Fock": {"spread_in_%_of_r²SCAN's_distance": 5.4, "against_ZBL": "all stop the atoms closer together"}}, {"energy_eV": 10, "distance_Å": {"r²SCAN": 1.618, "LDA": 1.592, "PBE0": 1.631, "ωB97M-V": 1.639, "Hartree–Fock": 1.693, "MP2": 1.616, "CCSD(T)": 1.63, "ZBL": 1.918, "Kr–C": 1.703, "Molière": 1.735}, "formulas'_errors_in_%_of_r²SCAN's_distance": {"ZBL": 18.5, "Kr–C": 5.3, "Molière": 7.3}, "of_the_methods_but_Hartree–Fock": {"spread_in_%_of_r²SCAN's_distance": 2.9, "against_ZBL": "all stop the atoms closer together"}}, {"energy_eV": 30, "distance_Å": {"r²SCAN": 1.381, "LDA": 1.37, "PBE0": 1.386, "ωB97M-V": 1.391, "Hartree–Fock": 1.413, "MP2": 1.381, "CCSD(T)": 1.388, "ZBL": 1.565, "Kr–C": 1.436, "Molière": 1.483}, "formulas'_errors_in_%_of_r²SCAN's_distance": {"ZBL": 13.3, "Kr–C": 4.0, "Molière": 7.4}, "of_the_methods_but_Hartree–Fock": {"spread_in_%_of_r²SCAN's_distance": 1.5, "against_ZBL": "all stop the atoms closer together"}}, {"energy_eV": 100, "distance_Å": {"r²SCAN": 1.112, "LDA": 1.107, "PBE0": 1.113, "ωB97M-V": 1.115, "Hartree–Fock": 1.122, "MP2": 1.11, "CCSD(T)": 1.113, "ZBL": 1.226, "Kr–C": 1.155, "Molière": 1.215}, "formulas'_errors_in_%_of_r²SCAN's_distance": {"ZBL": 10.3, "Kr–C": 3.9, "Molière": 9.3}, "of_the_methods_but_Hartree–Fock": {"spread_in_%_of_r²SCAN's_distance": 0.7, "against_ZBL": "all stop the atoms closer together"}}, {"energy_eV": 300, "distance_Å": {"r²SCAN": 0.878, "LDA": 0.876, "PBE0": 0.879, "ωB97M-V": 0.879, "Hartree–Fock": 0.881, "ZBL": 0.958, "Kr–C": 0.913, "Molière": 0.979}, "formulas'_errors_in_%_of_r²SCAN's_distance": {"ZBL": 9.0, "Kr–C": 4.0, "Molière": 11.4}, "of_the_methods_but_Hartree–Fock": {"spread_in_%_of_r²SCAN's_distance": 0.3, "against_ZBL": "all stop the atoms closer together"}}, {"energy_eV": 1000, "distance_Å": {"r²SCAN": 0.658, "LDA": 0.657, "PBE0": 0.658, "ωB97M-V": 0.658, "Hartree–Fock": 0.658, "ZBL": 0.703, "Kr–C": 0.674, "Molière": 0.734}, "formulas'_errors_in_%_of_r²SCAN's_distance": {"ZBL": 6.8, "Kr–C": 2.5, "Molière": 11.5}, "of_the_methods_but_Hartree–Fock": {"spread_in_%_of_r²SCAN's_distance": 0.2, "against_ZBL": "all stop the atoms closer together"}}, {"energy_eV": 3000, "distance_Å": {"r²SCAN": 0.4829, "LDA": 0.4824, "PBE0": 0.4828, "ωB97M-V": 0.483, "Hartree–Fock": 0.4829, "ZBL": 0.506, "Kr–C": 0.4884, "Molière": 0.529}, "formulas'_errors_in_%_of_r²SCAN's_distance": {"ZBL": 4.9, "Kr–C": 1.1, "Molière": 9.5}, "of_the_methods_but_Hartree–Fock": {"spread_in_%_of_r²SCAN's_distance": 0.1, "against_ZBL": "all stop the atoms closer together"}}]}, "momentum_transfer_cross_section": {"about": "The classical scattering integral of 1 − cos θ over the impact area, at that energy in the centre-of-mass frame, by our own quadrature. A calculated curve counts only where it's positive, so the pair's attraction is left out. The nuclear stopping is the energy that the moving atom loses to one at rest, integrated over the impact area, and so is that area times half its loss in a head-on collision. It's for the elements' mean masses, and leaves out electronic stopping.", "values": [{"energy_eV": 100, "area_Å²": {"r²SCAN": 4.46, "LDA": 4.43, "PBE0": 4.48, "ωB97M-V": 4.5, "Hartree–Fock": 4.57, "MP2": 4.45, "CCSD(T)": 4.49, "ZBL": 5.46, "Kr–C": 4.78, "Molière": 5.22}, "formulas'_errors_in_%_of_r²SCAN's_area": {"ZBL": 22.3, "Kr–C": 7.1, "Molière": 16.9}, "nuclear_stopping": {"Ga on Ta": {"energy_in_the_laboratory_eV": 139, "eV_Å²": {"r²SCAN": 248.0, "ZBL": 304.0}}, "Ta on Ga": {"energy_in_the_laboratory_eV": 360, "eV_Å²": {"r²SCAN": 645.0, "ZBL": 788.0}}}}, {"energy_eV": 300, "area_Å²": {"r²SCAN": 2.85, "LDA": 2.84, "PBE0": 2.86, "ωB97M-V": 2.86, "Hartree–Fock": 2.87, "ZBL": 3.4, "Kr–C": 3.07, "Molière": 3.48}, "formulas'_errors_in_%_of_r²SCAN's_area": {"ZBL": 19.1, "Kr–C": 7.7, "Molière": 22.0}, "nuclear_stopping": {"Ga on Ta": {"energy_in_the_laboratory_eV": 416, "eV_Å²": {"r²SCAN": 476.0, "ZBL": 567.0}}, "Ta on Ga": {"energy_in_the_laboratory_eV": 1079, "eV_Å²": {"r²SCAN": 1240.0, "ZBL": 1470.0}}}}, {"energy_eV": 1000, "area_Å²": {"r²SCAN": 1.63, "LDA": 1.62, "PBE0": 1.63, "ωB97M-V": 1.63, "Hartree–Fock": 1.63, "ZBL": 1.89, "Kr–C": 1.74, "Molière": 2.04}, "formulas'_errors_in_%_of_r²SCAN's_area": {"ZBL": 16.1, "Kr–C": 6.8, "Molière": 25.4}, "nuclear_stopping": {"Ga on Ta": {"energy_in_the_laboratory_eV": 1385, "eV_Å²": {"r²SCAN": 906.0, "ZBL": 1050.0}}, "Ta on Ga": {"energy_in_the_laboratory_eV": 3595, "eV_Å²": {"r²SCAN": 2350.0, "ZBL": 2730.0}}}}, {"energy_eV": 3000, "area_Å²": {"r²SCAN": 0.918, "LDA": 0.916, "PBE0": 0.918, "ωB97M-V": 0.918, "Hartree–Fock": 0.918, "ZBL": 1.02, "Kr–C": 0.947, "Molière": 1.12}, "formulas'_errors_in_%_of_r²SCAN's_area": {"ZBL": 11.2, "Kr–C": 3.2, "Molière": 22.2}, "nuclear_stopping": {"Ga on Ta": {"energy_in_the_laboratory_eV": 4156, "eV_Å²": {"r²SCAN": 1530.0, "ZBL": 1700.0}}, "Ta on Ga": {"energy_in_the_laboratory_eV": 10786, "eV_Å²": {"r²SCAN": 3980.0, "ZBL": 4420.0}}}}]}, "electronic_states": {"about": "In r²SCAN. The screening is the energy as a share of the bare nuclei's repulsion. The spin is the excess of electrons with one spin over those with the other, or 2S. Where S² is well over S(S + 1), the determinant mixes several spin states, and its spin needn't be the true ground state's. Other methods' spins are given where their lowest configuration's differs. A dipole is positive if the second atom's end is. The next configuration's energy is over the lowest's, and is given only where one that was run lies within 1 eV. It has to differ in its numbers of σ, π, δ or φ electrons, or of doubly filled orbitals.", "values": [{"distance_Å": 0.35, "screening": 0.085, "electrons": "37 σ, 43 π, 20 δ, 4 φ", "spin": 2, "S²": 2.01, "highest_filled_level_eV": -5.77, "dipole_D": -0.45, "spin_in_other_methods": {"LDA": 0, "PBE0": 0, "ωB97M-V": 0}, "next_configuration_eV": 0.06, "starts_tried": 9}, {"distance_Å": 0.4, "screening": 0.0655, "electrons": "36 σ, 44 π, 20 δ, 4 φ", "spin": 0, "S²": 0.0, "highest_filled_level_eV": -6.88, "dipole_D": 1.63, "starts_tried": 7}, {"distance_Å": 0.45, "screening": 0.0516, "electrons": "36 σ, 44 π, 20 δ, 4 φ", "spin": 0, "S²": 0.0, "highest_filled_level_eV": -6.18, "dipole_D": 3.0, "starts_tried": 8}, {"distance_Å": 0.5, "screening": 0.0412, "electrons": "36 σ, 44 π, 20 δ, 4 φ", "spin": 0, "S²": 0.0, "highest_filled_level_eV": -5.48, "dipole_D": 3.38, "starts_tried": 9}, {"distance_Å": 0.6, "screening": 0.0263, "electrons": "38 σ, 42 π, 20 δ, 4 φ", "spin": 2, "S²": 2.01, "highest_filled_level_eV": -4.2, "dipole_D": 5.8, "next_configuration_eV": 0.15, "starts_tried": 18}, {"distance_Å": 0.7, "screening": 0.0167, "electrons": "38 σ, 42 π, 20 δ, 4 φ", "spin": 2, "S²": 2.01, "highest_filled_level_eV": -4.35, "dipole_D": 3.69, "next_configuration_eV": 0.38, "starts_tried": 23}, {"distance_Å": 0.8, "screening": 0.011, "electrons": "38 σ, 43 π, 19 δ, 4 φ", "spin": 2, "S²": 2.01, "highest_filled_level_eV": -4.25, "dipole_D": 4.47, "next_configuration_eV": 0.17, "starts_tried": 22}, {"distance_Å": 0.9, "screening": 0.00745, "electrons": "38 σ, 44 π, 18 δ, 4 φ", "spin": 2, "S²": 2.02, "highest_filled_level_eV": -4.52, "dipole_D": 5.23, "next_configuration_eV": 0.51, "starts_tried": 17}, {"distance_Å": 1.0, "screening": 0.00513, "electrons": "38 σ, 44 π, 18 δ, 4 φ", "spin": 2, "S²": 2.03, "highest_filled_level_eV": -4.5, "dipole_D": 5.08, "next_configuration_eV": 0.69, "starts_tried": 16}, {"distance_Å": 1.1, "screening": 0.00356, "electrons": "38 σ, 44 π, 18 δ, 4 φ", "spin": 2, "S²": 2.04, "highest_filled_level_eV": -4.47, "dipole_D": 4.81, "spin_in_other_methods": {"Hartree–Fock": 4}, "next_configuration_eV": 0.58, "starts_tried": 21}, {"distance_Å": 1.2, "screening": 0.00247, "electrons": "38 σ, 44 π, 18 δ, 4 φ", "spin": 2, "S²": 2.04, "highest_filled_level_eV": -4.05, "dipole_D": 4.51, "spin_in_other_methods": {"Hartree–Fock": 4}, "next_configuration_eV": 0.22, "starts_tried": 20}, {"distance_Å": 1.3, "screening": 0.00172, "electrons": "39 σ, 44 π, 17 δ, 4 φ", "spin": 2, "S²": 2.02, "highest_filled_level_eV": -4.6, "dipole_D": 2.83, "next_configuration_eV": 0.29, "starts_tried": 21}, {"distance_Å": 1.4, "screening": 0.00118, "electrons": "39 σ, 44 π, 17 δ, 4 φ", "spin": 2, "S²": 2.02, "highest_filled_level_eV": -4.62, "dipole_D": 2.74, "next_configuration_eV": 0.74, "starts_tried": 17}, {"distance_Å": 1.5, "screening": 0.000804, "electrons": "39 σ, 44 π, 17 δ, 4 φ", "spin": 2, "S²": 2.02, "highest_filled_level_eV": -4.67, "dipole_D": 2.56, "spin_in_other_methods": {"MP2": 0}, "next_configuration_eV": 0.91, "starts_tried": 19}, {"distance_Å": 1.6, "screening": 0.000535, "electrons": "39 σ, 44 π, 17 δ, 4 φ", "spin": 2, "S²": 2.03, "highest_filled_level_eV": -4.48, "dipole_D": 2.3, "spin_in_other_methods": {"LDA": 0, "ωB97M-V": 0, "MP2": 0, "CCSD(T)": 0}, "next_configuration_eV": 0.72, "starts_tried": 19}, {"distance_Å": 1.8, "screening": 0.000204, "electrons": "39 σ, 44 π, 17 δ, 4 φ", "spin": 2, "S²": 2.05, "highest_filled_level_eV": -4.28, "dipole_D": 1.78, "spin_in_other_methods": {"LDA": 0, "PBE0": 0, "ωB97M-V": 0, "Hartree–Fock": 6, "MP2": 0, "CCSD(T)": 0}, "next_configuration_eV": 0.19, "starts_tried": 20}, {"distance_Å": 2.0, "screening": 1.89e-05, "electrons": "40 σ, 43 π, 17 δ, 4 φ", "spin": 4, "S²": 6.07, "highest_filled_level_eV": -3.99, "dipole_D": 2.07, "spin_in_other_methods": {"LDA": 0, "PBE0": 6, "ωB97M-V": 0, "Hartree–Fock": 6, "MP2": 0, "CCSD(T)": 0}, "next_configuration_eV": 0.04, "starts_tried": 22}, {"distance_Å": 2.2, "screening": -9.16e-05, "electrons": "40 σ, 42 π, 18 δ, 4 φ", "spin": 6, "S²": 12.01, "highest_filled_level_eV": -3.54, "dipole_D": 1.59, "spin_in_other_methods": {"LDA": 4, "ωB97M-V": 4, "MP2": 0, "CCSD(T)": 4}, "next_configuration_eV": 0.17, "starts_tried": 22}, {"distance_Å": 2.4, "screening": -0.000145, "electrons": "41 σ, 42 π, 17 δ, 4 φ", "spin": 4, "S²": 6.07, "highest_filled_level_eV": -4.36, "dipole_D": 0.35, "spin_in_other_methods": {"Hartree–Fock": 6}, "next_configuration_eV": 0.02, "starts_tried": 20}]}, "convergence_with_the_basis": [{"distance_Å": 0.5, "r²SCAN_eV": {"double_zeta": 2715.7, "triple_zeta": 2682.3, "quadruple_zeta": 2676.3}, "triple_over_quadruple_in_%": 0.2}, {"distance_Å": 0.9, "r²SCAN_eV": {"double_zeta": 273.4, "triple_zeta": 269.7, "quadruple_zeta": 268.4}, "triple_over_quadruple_in_%": 0.5}, {"distance_Å": 1.4, "r²SCAN_eV": {"double_zeta": 27.64, "triple_zeta": 27.5, "quadruple_zeta": 27.21}, "triple_over_quadruple_in_%": 1.1}, {"distance_Å": 1.8, "r²SCAN_eV": {"double_zeta": 3.726, "triple_zeta": 3.702, "quadruple_zeta": 3.665}, "triple_over_quadruple_in_%": 1.0}], "against_VASP": {"about": "How close VASP's PAW files can come. These are other runs than those above: r²SCAN without spin and with Fermi smearing of 0.3 eV, for the pair and its atoms, so that both codes treat spin and occupations alike. The values are free energies. VASP had its PBE-made files, a cubic box of 11 Å and the stated cutoff. Its error is against PySCF with all electrons, and includes those of its frozen cores, its overlapping spheres, its cutoff and its box, and that of PySCF's basis. The box's reached 3.5% in tests with Cs, at 3 eV. VASP's error is given as a percentage only where the all-electron repulsion is over 3 eV. A null is a run that didn't converge or finish, as VASP's may not where its spheres overlap far.", "values": [{"distance_Å": 1.0, "all_electrons_eV": 166.9, "VASP_eV": {"Ga and Ta at 400 eV": 51.49, "Ga_d and Ta_pv at 400 eV": 185.3, "Ga_sv_GW and Ta_sv_GW at 900 eV": 187.2}, "error_in_%": {"Ga and Ta at 400 eV": -69.1, "Ga_d and Ta_pv at 400 eV": 11.1, "Ga_sv_GW and Ta_sv_GW at 900 eV": 12.2}}, {"distance_Å": 1.1, "all_electrons_eV": 105.0, "VASP_eV": {"Ga and Ta at 400 eV": 39.16, "Ga_d and Ta_pv at 400 eV": 118.6, "Ga_sv_GW and Ta_sv_GW at 900 eV": 111.9}, "error_in_%": {"Ga and Ta at 400 eV": -62.7, "Ga_d and Ta_pv at 400 eV": 13.0, "Ga_sv_GW and Ta_sv_GW at 900 eV": 6.6}}, {"distance_Å": 1.2, "all_electrons_eV": 66.61, "VASP_eV": {"Ga and Ta at 400 eV": 29.72, "Ga_d and Ta_pv at 400 eV": 75.27, "Ga_sv_GW and Ta_sv_GW at 900 eV": 68.13}, "error_in_%": {"Ga and Ta at 400 eV": -55.4, "Ga_d and Ta_pv at 400 eV": 13.0, "Ga_sv_GW and Ta_sv_GW at 900 eV": 2.3}}, {"distance_Å": 1.3, "all_electrons_eV": 42.5, "VASP_eV": {"Ga and Ta at 400 eV": 22.2, "Ga_d and Ta_pv at 400 eV": 47.22, "Ga_sv_GW and Ta_sv_GW at 900 eV": 42.43}, "error_in_%": {"Ga and Ta at 400 eV": -47.8, "Ga_d and Ta_pv at 400 eV": 11.1, "Ga_sv_GW and Ta_sv_GW at 900 eV": -0.2}}, {"distance_Å": 1.4, "all_electrons_eV": 27.11, "VASP_eV": {"Ga and Ta at 400 eV": 16.14, "Ga_d and Ta_pv at 400 eV": 29.26, "Ga_sv_GW and Ta_sv_GW at 900 eV": 26.81}, "error_in_%": {"Ga and Ta at 400 eV": -40.5, "Ga_d and Ta_pv at 400 eV": 7.9, "Ga_sv_GW and Ta_sv_GW at 900 eV": -1.1}}, {"distance_Å": 1.5, "all_electrons_eV": 17.09, "VASP_eV": {"Ga and Ta at 400 eV": 11.3, "Ga_d and Ta_pv at 400 eV": 17.88, "Ga_sv_GW and Ta_sv_GW at 900 eV": 16.89}, "error_in_%": {"Ga and Ta at 400 eV": -33.8, "Ga_d and Ta_pv at 400 eV": 4.6, "Ga_sv_GW and Ta_sv_GW at 900 eV": -1.1}}, {"distance_Å": 1.6, "all_electrons_eV": 10.45, "VASP_eV": {"Ga and Ta at 400 eV": 7.474, "Ga_d and Ta_pv at 400 eV": 10.66, "Ga_sv_GW and Ta_sv_GW at 900 eV": 10.37}, "error_in_%": {"Ga and Ta at 400 eV": -28.4, "Ga_d and Ta_pv at 400 eV": 2.1, "Ga_sv_GW and Ta_sv_GW at 900 eV": -0.8}}, {"distance_Å": 1.8, "all_electrons_eV": 3.018, "VASP_eV": {"Ga and Ta at 400 eV": 2.234, "Ga_d and Ta_pv at 400 eV": 3.062, "Ga_sv_GW and Ta_sv_GW at 900 eV": 3.013}, "error_in_%": {"Ga and Ta at 400 eV": -26.0, "Ga_d and Ta_pv at 400 eV": 1.4, "Ga_sv_GW and Ta_sv_GW at 900 eV": -0.2}}, {"distance_Å": 2.0, "all_electrons_eV": -0.286, "VASP_eV": {"Ga and Ta at 400 eV": -0.518, "Ga_d and Ta_pv at 400 eV": -0.237, "Ga_sv_GW and Ta_sv_GW at 900 eV": -0.282}}, {"distance_Å": 2.2, "all_electrons_eV": -1.663, "VASP_eV": {"Ga and Ta at 400 eV": -1.731, "Ga_d and Ta_pv at 400 eV": -1.629, "Ga_sv_GW and Ta_sv_GW at 900 eV": -1.654}}, {"distance_Å": 2.4, "all_electrons_eV": -2.124, "VASP_eV": {"Ga and Ta at 400 eV": -2.136, "Ga_d and Ta_pv at 400 eV": -2.094, "Ga_sv_GW and Ta_sv_GW at 900 eV": -2.107}}]}, "notes_on_the_results": {"doubts": ["At 1.8 Å a coupled-cluster amplitude is over 0.25, so one determinant describes the pair poorly, and MP2 and CCSD(T) are less sure there."]}, "run_times": ["a free atom's levels in PySCF, in r²SCAN and then Hartree–Fock, to choose its frozen core, 2 runs (1 atoms): 3 to 37 s each on 16 vCPUs (AMD EPYC).", "all-electron runs of a free atom in PySCF: a search of its configurations in r²SCAN, and then LDA, PBE0, ωB97M-V, Hartree–Fock, MP2 and CCSD(T), 2 runs (1 atoms): 23 to 388 s each on 16 vCPUs (AMD EPYC, Intel Xeon).", "all-electron runs of the pair at each distance in PySCF: a search of its configurations in r²SCAN, and then LDA, PBE0, ωB97M-V, Hartree–Fock, MP2 and CCSD(T) (2 atoms): 9,335 s on 32 vCPUs (AMD EPYC).", "a search of the pair's configurations, in all-electron Hartree–Fock in PySCF (2 atoms): 5,246 s on 32 vCPUs (AMD EPYC).", "all-electron runs of a free atom in PySCF, from each high-spin filling of its s and d orbitals: r²SCAN, LDA, PBE0, ωB97M-V, Hartree–Fock, MP2 and CCSD(T) (1 atoms): 281 s on 16 vCPUs (Intel Xeon).", "a wider search of the pair's configurations, in all-electron r²SCAN in PySCF (2 atoms): 1,335 s on 32 vCPUs (AMD EPYC).", "all-electron r²SCAN single points without spin in PySCF, of the pair and its atoms (2 atoms): 237 s on 16 vCPUs (AMD EPYC)."]}